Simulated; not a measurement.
{"material": "TiN(001) on NaTaO₃(120) (orthorhombic perovskite structure)", "family": "metal films on oxides and halides", "design": {"metal": "TiN(001)", "substrate": "NaTaO3(120)"}, "interface": "TiN(001) on NaTaO₃(120) (orthorhombic perovskite structure)", "metal_structure": "rock salt", "model": "A clean film on a clean face, at 0 K. It is strained to a common cell with at least six of its atoms to a layer, and never to a smaller one or a multiple of that, even where the two lattices match, so it usually meets the face at many different sites. The work of adhesion is the work to part them, or twice the metal's surface energy if that is less. The contact angle follows from it by the Young–Dupré equation.", "method": "r²SCAN+rVV10 with PAW at 450 eV, in the DFT code. The learned potential PET-MAD searched for the face's reconstruction and the film's placing, and DFT relaxed the lowest that it found, with the ceramic's lower half held and the film's outer layers rigid. There is no dipole correction. Each material's crystal and surface energy, and an insulator's band edges, were calculated once beforehand, and aren't among this design's timed runs.", "check_against_measurements": {"summary": "The work of adhesion was compared with published wetting, mostly read at second hand (Harding 1970, Ogino 1973, Li 1992, Gladkikh 2015, and others). Nearly all is of liquid drops, whose works were divided by 0.78, the median ratio of the liquids' measured tensions to the calculated surface energies. On 46 pairs, changes were 0.73 J/m² off, against 0.84 for predicting none, but changes of substrate alone were no better than predicting none, and Fe, Co and Ni on silica came out about 1 J/m² too low. So the least change is supported only for a change of metal. A single contact angle, fitted to all pairs, does better, at 0.60. Pairs that reacted in the laboratory were left out, though some are allowed here, such as Ti on MgO. The angle was not scored, and the height and the barrier are unchecked. Three pairs that were found later, on Y₂O₃ and BaTiO₃, were missed by 0.4 to 0.6 J/m², and leave those figures nearly as they are. Only 16 of the listed crystals were compared, so the rest are unchecked, as are films of Sb, Bi and compounds.", "properties": {"work of adhesion": {"bar": "missed, with an error in a change of 0.73 J/m² where at most 0.45 was allowed, and 73% of signs right where 80% were needed", "least_change_taken_as_resolved": "0.8 J/m²"}}, "failed": {"a work of adhesion's change between two substrates": "an error in a change of 0.68 J/m², against a bar of 0.45 and 0.60 for predicting no change"}}, "warnings": ["A barrier below about 1 eV may be no barrier at all, since r²SCAN's Fermi level stops near its own conduction edge, which lies up to 0.8 eV below HSE06's.", "There is no Hubbard U, and no spin unless the metal is a magnet, so electrons that pass to the oxide's cations are poorly described.", "The film is perfectly ordered, and none of its elements is let gather at a face. Its contact angle is only formal."], "caution": "Some of these results are doubtful; see the notes after them.", "work_of_adhesion_J_per_m2": 0.67, "work_to_part_J_per_m2": 0.67, "work_to_part_before_sides_relax_J_per_m2": 0.91, "work_to_part_by_PET_MAD_J_per_m2": 0.51, "given_back_as_sides_relax_J_per_m2": {"film": 0.1, "ceramic": 0.14}, "contact_angle_degrees": 129, "metal_surface_energy_J_per_m2": 1.78, "ceramic_surface_energy_mean_of_both_faces_J_per_m2": 1.39, "first_layer_above_highest_ceramic_atom_angstrom": 2.06, "first_layer_to_nearest_ceramic_atom": {"N–O": {"least_angstrom": 2.69, "mean_angstrom": 3.03, "film_atoms": 17, "film_atoms_near_the_least": 10, "near_means_within_angstrom": 0.35}, "N–Na": {"least_angstrom": 2.75, "mean_angstrom": 3.8, "film_atoms": 17, "film_atoms_near_the_least": 3, "near_means_within_angstrom": 0.35}, "N–Ta": {"least_angstrom": 3.51, "mean_angstrom": 4.23, "film_atoms": 17, "film_atoms_near_the_least": 4, "near_means_within_angstrom": 0.35}, "Ti–O": {"least_angstrom": 2.05, "mean_angstrom": 3.22, "film_atoms": 17, "film_atoms_near_the_least": 4, "near_means_within_angstrom": 0.35}, "Ti–Na": {"least_angstrom": 3.36, "mean_angstrom": 3.9, "film_atoms": 17, "film_atoms_near_the_least": 10, "near_means_within_angstrom": 0.35}, "Ti–Ta": {"least_angstrom": 3.65, "mean_angstrom": 4.31, "film_atoms": 17, "film_atoms_near_the_least": 5, "near_means_within_angstrom": 0.35}}, "in_the_top_angstrom_of_a_cell_of_the_bare_face": "2 O and 2 Na", "area_angstrom2": 146.3, "film_principal_strains": [0.013, -0.0483], "angle_as_laid_between_film_shortest_in_plane_bond_and_face_shortest_repeat_degrees": 10.8, "k_mesh": [3, 2, 1], "electron_barrier_with_HSE06_edges_eV": -0.27, "ceramic_HSE06_gap_on_its_mesh_eV": 4.28, "barrier_range_over_the_middle_atoms_eV": 0.82, "barrier_definition": "The bulk's HSE06 conduction edge, lined up on the electrostatic potential at the slab's middle atoms, less the slab's r²SCAN+rVV10 Fermi level. The range is the span of those atoms' line-ups. That span is between single sites of a thin, relaxed slab, and isn't the mean's error. In 173 test designs the innermost atoms alone moved the mean by at most about 0.25 eV.", "bulk_HSE06_and_r2SCAN_edges_seconds_on_16_CPUs": 293, "crystals": ["NaTaO₃ is indexed in Pnma, with a = 5.504 Å, b = 7.742 Å, c = 5.435 Å, as DFT relaxed it. It started from the Crystallography Open Database's entry 2310716, which PET-MAD relaxed first."], "structure_relaxed_by_PET_MAD": {"cell_angstrom": [[0.0, -10.87, 0.0], [13.458, -5.435, 0.0], [0.0, 0.0, 29.821]], "elements": ["O", "O", "O", "O", "Na", "Na", "O", "O", "Ta", "Ta", "Ta", "Ta", "O", "O", "Na", "Na", "O", "O", "O", "O", "O", "O", "O", "O", "Na", "Na", "O", "O", "Ta", "Ta", "Ta", "Ta", "O", "O", "Na", "Na", "O", "O", "O", "O", "O", "O", "O", "O", "Na", "Na", "O", "O", "Ta", "Ta", "Ta", "Ta", "O", "O", "Na", "Na", "O", "O", "O", "O", "O", "O", "O", "O", "Na", "Na", "O", "O", "Ta", "Ta", "Ta", "Ta", "O", "O", "Na", "Na", "O", "O", "O", "O", "O", "O", "O", "O", "Na", "Na", "O", "O", "Ta", "Ta", "Ta", "Ta", "O", "O", "Na", "Na", "O", "O", "O", "O", "O", "O", "O", "O", "Na", "Na", "O", "O", "Ta", "Ta", "Ta", "Ta", "O", "O", "Na", "Na", "O", "O", "O", "O", "Ti", "Ti", "Ti", "Ti", "Ti", "Ti", "Ti", "Ti", "Ti", "Ti", "Ti", "Ti", "Ti", "Ti", "Ti", "Ti", "Ti", "N", "N", "N", "N", "N", "N", "N", "N", "N", "N", "N", "N", "N", "N", "N", "N", "N", "Ti", "Ti", "Ti", "Ti", "Ti", "Ti", "Ti", "Ti", "Ti", "Ti", "Ti", "Ti", "Ti", "Ti", "Ti", "Ti", "Ti", "N", "N", "N", "N", "N", "N", "N", "N", "N", "N", "N", "N", "N", "N", "N", "N", "N", "Ti", "Ti", "Ti", "Ti", "Ti", "Ti", "Ti", "Ti", "Ti", "Ti", "Ti", "Ti", "Ti", "Ti", "Ti", "Ti", "Ti", "N", "N", "N", "N", "N", "N", "N", "N", "N", "N", "N", "N", "N", "N", "N", "N", "N", "Ti", "Ti", "Ti", "Ti", "Ti", "Ti", "Ti", "Ti", "Ti", "Ti", "Ti", "Ti", "Ti", "Ti", "Ti", "Ti", "Ti", "N", "N", "N", "N", "N", "N", "N", "N", "N", "N", "N", "N", "N", "N", "N", "N", "N"], "positions_angstrom": [[12.716, -8.092, 5.554], [12.716, -13.527, 5.554], [5.953, -8.476, 5.5], [5.953, -3.041, 5.5], [10.524, -8.106, 6.199], [10.524, -13.541, 6.199], [3.588, -6.007, 6.743], [3.588, -11.441, 6.743], [6.858, -8.115, 6.979], [6.858, -13.55, 6.979], [0.262, -8.108, 7.012], [0.262, -2.673, 7.012], [10.336, -10.326, 6.775], [10.336, -4.891, 6.775], [3.781, -8.226, 6.118], [3.781, -2.792, 6.118], [8.191, -6.785, 6.868], [8.191, -12.22, 6.868], [1.773, -9.252, 7.057], [1.773, -3.817, 7.057], [0.773, -6.357, 7.476], [0.773, -0.923, 7.476], [7.652, -9.653, 7.7], [7.652, -4.218, 7.7], [12.231, -5.42, 8.257], [12.231, -10.854, 8.257], [5.58, -7.69, 8.258], [5.58, -2.256, 8.258], [9.204, -10.899, 8.034], [9.204, -5.464, 8.034], [2.504, -10.9, 8.044], [2.504, -5.466, 8.044], [12.582, -8.591, 8.396], [12.582, -14.026, 8.396], [5.71, -10.842, 8.475], [5.71, -5.407, 8.475], [10.265, -6.972, 8.657], [10.265, -12.407, 8.657], [3.756, -9.712, 8.953], [3.756, -4.277, 8.953], [3.012, -6.991, 9.247], [3.012, -1.557, 9.247], [10.068, -9.651, 9.373], [10.068, -4.216, 9.373], [1.124, -8.166, 10.043], [1.124, -2.732, 10.043], [7.855, -5.895, 9.793], [7.855, -11.33, 9.793], [11.182, -8.152, 9.986], [11.182, -13.587, 9.986], [4.419, -8.152, 9.982], [4.419, -2.717, 9.982], [1.217, -10.447, 9.888], [1.217, -5.012, 9.888], [8.068, -8.221, 10.107], [8.068, -13.656, 10.107], [12.371, -6.576, 10.298], [12.371, -12.01, 10.298], [5.993, -9.293, 10.545], [5.993, -3.858, 10.545], [5.333, -6.584, 10.839], [5.316, -12.022, 10.834], [12.351, -9.323, 11.066], [12.359, -14.765, 11.026], [3.235, -5.49, 11.24], [3.237, -10.918, 11.191], [10.058, -7.704, 11.42], [10.129, -13.184, 11.505], [0.115, -10.859, 11.318], [0.11, -5.421, 11.306], [6.86, -10.877, 11.306], [6.872, -5.436, 11.312], [3.456, -8.595, 11.552], [3.486, -3.141, 11.585], [10.108, -10.888, 11.255], [10.172, -5.437, 11.283], [1.227, -6.939, 11.927], [1.231, -1.494, 12.056], [8.237, -9.678, 12.083], [8.275, -4.268, 12.158], [7.537, -6.932, 12.495], [7.578, -12.38, 12.421], [1.001, -9.672, 12.696], [1.131, -4.298, 12.639], [5.559, -8.097, 12.773], [5.567, -2.666, 12.876], [12.168, -5.856, 12.948], [12.298, -11.317, 13.07], [2.025, -8.125, 13.262], [2.143, -2.795, 13.29], [8.797, -8.206, 13.243], [8.801, -13.605, 13.288], [5.667, -10.371, 13.056], [5.705, -4.966, 13.099], [12.578, -8.121, 13.031], [12.436, -13.588, 13.027], [3.633, -6.895, 13.631], [3.608, -1.434, 13.78], [10.57, -9.106, 13.621], [10.513, -14.565, 14.021], [9.659, -6.584, 14.285], [9.616, -11.952, 14.294], [3.09, -9.426, 14.463], [3.289, -4.074, 14.495], [7.636, -5.502, 14.703], [7.567, -11.01, 15.084], [0.946, -7.53, 14.566], [1.002, -2.431, 14.644], [4.408, -10.719, 14.345], [4.53, -5.48, 14.406], [11.054, -10.75, 14.299], [11.115, -5.433, 14.384], [7.918, -8.78, 14.692], [7.706, -3.161, 14.642], [0.951, -11.017, 14.911], [0.774, -5.202, 14.977], [5.672, -6.08, 15.73], [5.392, -10.864, 15.859], [11.93, -10.331, 15.83], [12.275, -5.611, 15.787], [8.484, -15.703, 18.084], [10.064, -7.405, 18.055], [9.287, -11.575, 18.092], [11.67, -9.979, 17.873], [14.032, -8.346, 18.043], [10.858, -14.104, 18.084], [13.245, -12.533, 18.074], [15.616, -10.922, 18.118], [17.973, -9.303, 18.091], [12.431, -16.654, 17.863], [14.823, -15.063, 18.09], [17.188, -13.481, 18.065], [19.535, -11.845, 17.832], [16.4, -17.64, 18.088], [18.784, -16.047, 17.894], [7.698, -8.981, 18.015], [6.906, -13.174, 18.064], [8.887, -13.637, 17.887], [10.442, -16.18, 17.889], [9.679, -9.488, 17.851], [12.046, -7.88, 17.855], [14.432, -17.137, 17.837], [11.258, -12.062, 17.914], [13.668, -10.445, 17.897], [16.005, -8.84, 17.89], [18.374, -18.135, 17.914], [12.844, -14.571, 17.894], [15.221, -12.993, 17.89], [17.558, -11.383, 17.927], [6.503, -4.34, 17.893], [16.791, -15.556, 17.884], [19.166, -13.945, 17.844], [8.084, -6.902, 17.834], [7.328, -11.089, 17.856], [6.499, -4.383, 20.091], [8.063, -6.919, 20.06], [7.284, -11.061, 20.066], [9.686, -9.48, 20.064], [12.043, -7.881, 20.062], [8.878, -13.635, 20.107], [11.26, -12.019, 20.097], [13.612, -10.424, 20.084], [15.997, -8.834, 20.106], [10.475, -16.206, 20.079], [12.834, -14.614, 20.094], [15.215, -12.999, 20.109], [17.607, -11.406, 20.094], [14.396, -17.144, 20.071], [16.817, -15.558, 20.081], [19.177, -13.951, 20.058], [18.383, -18.092, 20.097], [8.486, -15.716, 20.07], [10.061, -7.402, 20.054], [9.274, -11.555, 20.075], [11.651, -9.955, 20.027], [14.021, -8.354, 20.05], [10.86, -14.115, 20.075], [13.237, -12.519, 20.067], [15.609, -10.917, 20.09], [17.982, -9.315, 20.077], [12.439, -16.675, 20.027], [14.822, -15.077, 20.075], [17.197, -13.478, 20.064], [19.567, -11.878, 20.012], [16.394, -17.627, 20.075], [18.78, -16.029, 20.038], [7.697, -8.996, 20.034], [6.902, -13.154, 20.061], [8.485, -15.711, 22.208], [10.068, -7.399, 22.208], [9.277, -11.555, 22.208], [11.652, -9.956, 22.208], [14.027, -8.358, 22.208], [10.86, -14.112, 22.208], [13.235, -12.514, 22.208], [15.61, -10.915, 22.208], [17.985, -9.317, 22.208], [12.443, -16.67, 22.208], [14.818, -15.071, 22.208], [17.193, -13.473, 22.208], [19.568, -11.874, 22.208], [16.402, -17.629, 22.208], [18.776, -16.03, 22.208], [7.694, -8.997, 22.208], [6.902, -13.153, 22.208], [8.881, -13.633, 22.208], [10.464, -16.19, 22.208], [9.673, -9.477, 22.208], [12.048, -7.878, 22.208], [14.422, -17.149, 22.208], [11.256, -12.034, 22.208], [13.631, -10.436, 22.208], [16.006, -8.837, 22.208], [18.381, -18.108, 22.208], [12.839, -14.592, 22.208], [15.214, -12.993, 22.208], [17.589, -11.395, 22.208], [6.506, -4.362, 22.208], [16.797, -15.551, 22.208], [19.172, -13.952, 22.208], [8.089, -6.919, 22.208], [7.298, -11.075, 22.208], [6.506, -4.362, 24.321], [8.089, -6.919, 24.321], [7.298, -11.075, 24.321], [9.673, -9.477, 24.321], [12.048, -7.878, 24.321], [8.881, -13.633, 24.321], [11.256, -12.034, 24.321], [13.631, -10.436, 24.321], [16.006, -8.837, 24.321], [10.464, -16.19, 24.321], [12.839, -14.592, 24.321], [15.214, -12.993, 24.321], [17.589, -11.395, 24.321], [14.423, -17.149, 24.321], [16.798, -15.551, 24.321], [19.172, -13.952, 24.321], [18.381, -18.108, 24.321], [8.485, -15.711, 24.321], [10.068, -7.399, 24.321], [9.277, -11.555, 24.321], [11.652, -9.956, 24.321], [14.027, -8.358, 24.321], [10.86, -14.112, 24.321], [13.235, -12.514, 24.321], [15.61, -10.915, 24.321], [17.985, -9.317, 24.321], [12.443, -16.67, 24.321], [14.818, -15.071, 24.321], [17.193, -13.473, 24.321], [19.568, -11.874, 24.321], [16.402, -17.629, 24.321], [18.776, -16.03, 24.321], [7.694, -8.997, 24.321], [6.902, -13.153, 24.321]]}, "structure_relaxed_by_DFT": {"cell_angstrom": [[0.0, -10.87, 0.0], [13.458, -5.435, 0.0], [0.0, 0.0, 29.821]], "elements": ["O", "O", "O", "O", "Na", "Na", "O", "O", "Ta", "Ta", "Ta", "Ta", "O", "O", "Na", "Na", "O", "O", "O", "O", "O", "O", "O", "O", "Na", "Na", "O", "O", "Ta", "Ta", "Ta", "Ta", "O", "O", "Na", "Na", "O", "O", "O", "O", "O", "O", "O", "O", "Na", "Na", "O", "O", "Ta", "Ta", "Ta", "Ta", "O", "O", "Na", "Na", "O", "O", "O", "O", "O", "O", "O", "O", "Na", "Na", "O", "O", "Ta", "Ta", "Ta", "Ta", "O", "O", "Na", "Na", "O", "O", "O", "O", "O", "O", "O", "O", "Na", "Na", "O", "O", "Ta", "Ta", "Ta", "Ta", "O", "O", "Na", "Na", "O", "O", "O", "O", "O", "O", "O", "O", "Na", "Na", "O", "O", "Ta", "Ta", "Ta", "Ta", "O", "O", "Na", "Na", "O", "O", "O", "O", "Ti", "Ti", "Ti", "Ti", "Ti", "Ti", "Ti", "Ti", "Ti", "Ti", "Ti", "Ti", "Ti", "Ti", "Ti", "Ti", "Ti", "N", "N", "N", "N", "N", "N", "N", "N", "N", "N", "N", "N", "N", "N", "N", "N", "N", "Ti", "Ti", "Ti", "Ti", "Ti", "Ti", "Ti", "Ti", "Ti", "Ti", "Ti", "Ti", "Ti", "Ti", "Ti", "Ti", "Ti", "N", "N", "N", "N", "N", "N", "N", "N", "N", "N", "N", "N", "N", "N", "N", "N", "N", "Ti", "Ti", "Ti", "Ti", "Ti", "Ti", "Ti", "Ti", "Ti", "Ti", "Ti", "Ti", "Ti", "Ti", "Ti", "Ti", "Ti", "N", "N", "N", "N", "N", "N", "N", "N", "N", "N", "N", "N", "N", "N", "N", "N", "N", "Ti", "Ti", "Ti", "Ti", "Ti", "Ti", "Ti", "Ti", "Ti", "Ti", "Ti", "Ti", "Ti", "Ti", "Ti", "Ti", "Ti", "N", "N", "N", "N", "N", "N", "N", "N", "N", "N", "N", "N", "N", "N", "N", "N", "N"], "positions_angstrom": [[12.716, -8.092, 5.554], [12.716, -13.527, 5.554], [5.953, -8.476, 5.5], [5.953, -3.041, 5.5], [10.524, -8.106, 6.199], [10.524, -13.541, 6.199], [3.588, -6.007, 6.743], [3.588, -11.441, 6.743], [6.858, -8.115, 6.979], [6.858, -13.55, 6.979], [0.262, -8.108, 7.012], [0.262, -2.673, 7.012], [10.336, -10.326, 6.775], [10.336, -4.891, 6.775], [3.781, -8.226, 6.118], [3.781, -2.792, 6.118], [8.191, -6.785, 6.868], [8.191, -12.22, 6.868], [1.773, -9.252, 7.057], [1.773, -3.817, 7.057], [0.773, -6.357, 7.476], [0.773, -0.923, 7.476], [7.652, -9.653, 7.7], [7.652, -4.218, 7.7], [12.231, -5.42, 8.257], [12.231, -10.854, 8.257], [5.58, -7.69, 8.258], [5.58, -2.256, 8.258], [9.204, -10.899, 8.034], [9.204, -5.464, 8.034], [2.504, -10.9, 8.044], [2.504, -5.466, 8.044], [12.582, -8.591, 8.396], [12.582, -14.026, 8.396], [5.71, -10.842, 8.475], [5.71, -5.407, 8.475], [10.265, -6.972, 8.657], [10.265, -12.407, 8.657], [3.756, -9.712, 8.953], [3.756, -4.277, 8.953], [3.012, -6.991, 9.247], [3.012, -1.557, 9.247], [10.068, -9.651, 9.373], [10.068, -4.216, 9.373], [1.124, -8.166, 10.043], [1.124, -2.732, 10.043], [7.855, -5.895, 9.793], [7.855, -11.33, 9.793], [11.182, -8.152, 9.986], [11.182, -13.587, 9.986], [4.419, -8.152, 9.982], [4.419, -2.717, 9.982], [1.217, -10.447, 9.888], [1.217, -5.012, 9.888], [8.068, -8.221, 10.107], [8.068, -13.656, 10.107], [12.371, -6.576, 10.298], [12.371, -12.01, 10.298], [5.993, -9.293, 10.545], [5.993, -3.858, 10.545], [5.325, -6.582, 10.818], [5.31, -12.019, 10.809], [12.339, -9.328, 11.047], [12.352, -14.77, 11.009], [3.228, -5.501, 11.256], [3.236, -10.926, 11.197], [10.05, -7.698, 11.404], [10.117, -13.18, 11.488], [0.12, -10.861, 11.33], [0.115, -5.421, 11.317], [6.862, -10.878, 11.315], [6.875, -5.436, 11.32], [3.448, -8.598, 11.537], [3.471, -3.139, 11.566], [10.153, -10.876, 11.264], [10.213, -5.43, 11.292], [1.214, -6.95, 11.919], [1.198, -1.508, 12.054], [8.25, -9.683, 12.067], [8.281, -4.271, 12.145], [7.535, -6.954, 12.477], [7.566, -12.398, 12.405], [1.003, -9.666, 12.7], [1.13, -4.296, 12.625], [5.543, -8.082, 12.773], [5.56, -2.678, 12.882], [12.149, -5.852, 12.938], [12.29, -11.319, 13.052], [2.015, -8.11, 13.28], [2.141, -2.794, 13.302], [8.796, -8.215, 13.241], [8.794, -13.612, 13.295], [5.688, -10.362, 13.046], [5.728, -4.978, 13.091], [12.582, -8.12, 13.022], [12.443, -13.594, 13.026], [3.591, -6.816, 13.581], [3.542, -1.355, 13.717], [10.565, -9.134, 13.579], [10.502, -14.575, 14.006], [9.667, -6.615, 14.293], [9.594, -11.956, 14.29], [3.13, -9.356, 14.463], [3.337, -4.011, 14.466], [7.629, -5.523, 14.691], [7.541, -11.009, 15.067], [0.911, -7.52, 14.562], [0.975, -2.472, 14.647], [4.411, -10.691, 14.329], [4.54, -5.459, 14.406], [11.048, -10.763, 14.292], [11.11, -5.44, 14.391], [7.901, -8.791, 14.68], [7.664, -3.174, 14.616], [0.944, -11.068, 14.911], [0.725, -5.182, 14.995], [5.67, -6.129, 15.7], [5.382, -10.912, 15.828], [11.944, -10.297, 15.79], [12.303, -5.596, 15.758], [8.483, -15.697, 17.996], [10.077, -7.406, 17.962], [9.298, -11.568, 17.997], [11.683, -9.98, 17.831], [14.036, -8.333, 17.946], [10.866, -14.11, 17.993], [13.251, -12.526, 17.99], [15.624, -10.916, 18.019], [17.983, -9.303, 17.998], [12.445, -16.648, 17.828], [14.828, -15.05, 18.002], [17.202, -13.483, 17.98], [19.546, -11.842, 17.78], [16.413, -17.638, 17.998], [18.792, -16.054, 17.86], [7.697, -8.966, 17.926], [6.912, -13.167, 17.981], [8.892, -13.632, 17.853], [10.446, -16.175, 17.836], [9.681, -9.478, 17.808], [12.053, -7.876, 17.832], [14.443, -17.136, 17.784], [11.267, -12.059, 17.871], [13.674, -10.444, 17.847], [16.013, -8.832, 17.851], [18.384, -18.132, 17.89], [12.852, -14.572, 17.864], [15.229, -12.992, 17.856], [17.567, -11.384, 17.889], [6.509, -4.343, 17.849], [16.798, -15.549, 17.838], [19.174, -13.948, 17.828], [8.094, -6.906, 17.79], [7.334, -11.088, 17.806], [6.502, -4.377, 20.013], [8.072, -6.918, 19.971], [7.293, -11.055, 19.981], [9.697, -9.473, 19.973], [12.057, -7.877, 19.98], [8.886, -13.631, 20.015], [11.275, -12.018, 20.016], [13.618, -10.417, 20.005], [16.007, -8.831, 20.014], [10.486, -16.205, 19.999], [12.837, -14.606, 20.017], [15.221, -12.993, 20.02], [17.62, -11.406, 20.019], [14.406, -17.144, 19.979], [16.827, -15.554, 19.998], [19.184, -13.947, 19.981], [18.399, -18.093, 20.022], [8.493, -15.714, 19.997], [10.068, -7.398, 19.986], [9.283, -11.549, 20.0], [11.658, -9.947, 19.981], [14.033, -8.351, 19.986], [10.864, -14.109, 20.003], [13.246, -12.515, 20.004], [15.617, -10.912, 20.007], [17.987, -9.311, 20.007], [12.446, -16.672, 19.982], [14.83, -15.073, 20.005], [17.201, -13.474, 20.0], [19.575, -11.878, 19.968], [16.404, -17.624, 20.004], [18.788, -16.023, 19.992], [7.707, -8.993, 19.973], [6.911, -13.153, 19.999], [8.491, -15.708, 22.144], [10.074, -7.396, 22.144], [9.282, -11.552, 22.144], [11.657, -9.954, 22.144], [14.032, -8.356, 22.144], [10.866, -14.11, 22.144], [13.241, -12.512, 22.144], [15.616, -10.913, 22.144], [17.99, -9.315, 22.144], [12.449, -16.668, 22.144], [14.824, -15.069, 22.144], [17.199, -13.471, 22.144], [19.574, -11.872, 22.144], [16.407, -17.627, 22.144], [18.782, -16.028, 22.144], [7.699, -8.995, 22.144], [6.908, -13.151, 22.144], [8.887, -13.63, 22.144], [10.47, -16.188, 22.144], [9.678, -9.474, 22.144], [12.053, -7.876, 22.144], [14.428, -17.147, 22.144], [11.262, -12.032, 22.144], [13.636, -10.434, 22.144], [16.011, -8.835, 22.144], [18.386, -18.106, 22.144], [12.845, -14.59, 22.144], [15.22, -12.991, 22.144], [17.595, -11.393, 22.144], [6.512, -4.359, 22.144], [16.803, -15.549, 22.144], [19.178, -13.95, 22.144], [8.095, -6.917, 22.144], [7.303, -11.073, 22.144], [6.512, -4.359, 24.257], [8.095, -6.917, 24.257], [7.303, -11.073, 24.257], [9.678, -9.474, 24.257], [12.053, -7.876, 24.257], [8.887, -13.63, 24.257], [11.262, -12.032, 24.257], [13.636, -10.434, 24.257], [16.011, -8.835, 24.257], [10.47, -16.188, 24.257], [12.845, -14.59, 24.257], [15.22, -12.991, 24.257], [17.595, -11.393, 24.257], [14.428, -17.147, 24.257], [16.803, -15.549, 24.257], [19.178, -13.95, 24.257], [18.386, -18.106, 24.257], [8.491, -15.708, 24.257], [10.074, -7.396, 24.257], [9.282, -11.552, 24.257], [11.657, -9.954, 24.257], [14.032, -8.356, 24.257], [10.866, -14.11, 24.257], [13.241, -12.512, 24.257], [15.616, -10.913, 24.257], [17.99, -9.315, 24.257], [12.449, -16.668, 24.257], [14.824, -15.069, 24.257], [17.199, -13.471, 24.257], [19.574, -11.872, 24.257], [16.407, -17.627, 24.257], [18.782, -16.028, 24.257], [7.699, -8.995, 24.257], [6.908, -13.151, 24.257]]}, "notes_on_the_results": {"known_limit": "The size of a negative barrier is unsure. Such a value says only that this method finds no barrier, with r²SCAN+rVV10's Fermi level above even HSE06's bulk conduction edge. Electrons can then enter the ceramic and bend its bands over 1 to 3 nm, so the value depends on the depth at which it's read, which here is the middle of a thin slab. On TiO₂ and titanates, and less so on NaTaO₃ and WO₃, a negative value may come more from the line-up than from bending, as it depends on which atoms place the edge. Which atoms place the edge correctly wasn't established."}, "run_times": ["search of a film's placings with PET-MAD (256 atoms): 522 s on 16 vCPUs (AMD EPYC).", "r²SCAN+rVV10 relaxation of a slab, 5 runs (120 to 256 atoms): 74 to 1,133 s each on 16 vCPUs (AMD EPYC, Intel Xeon).", "r²SCAN+rVV10 levels of a slab (256 atoms): 202 s on 16 vCPUs (AMD EPYC)."]}